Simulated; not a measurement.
{"formula": "AgPd2AuF8", "space_group": "P-1", "property": "magnetic ordering temperature, exchange couplings and magnons", "method": {"name": "r²SCAN+rVV10 fit to collinear orders' energies, with a classical Monte Carlo", "program": "The DFT code and UppASD 6.0.2", "known_error": "Our tests had too few crystals with such spins to give its error."}, "notes": ["The couplings are from the energies of collinear orders, with the relaxed crystal held. 22 runs were made, in cells of up to 24 atoms. The k-meshes have 54 to 108 points.", "The magnons are from linear spin-wave theory without anisotropy.", "The Curie–Weiss temperature is much rougher than an ordering temperature, and can have the wrong sign where couplings compete.", "A coupling's neighbours are the number of such pairs that an atom of its first site has, on average.", "With the same couplings, quantum spins S would have mean-field and Curie–Weiss temperatures (S + 1)/S times as large as these classical ones.", "The values leave out spin–orbit coupling.", "The remaining notes are on the crystal's structure and ground state.", "Without a U, the gap in r²SCAN+rVV10 of a compound with moments on an open d shell can be several times too narrow.", "With spin–orbit coupling a gap in r²SCAN+rVV10 is usually too narrow, so it needn't be nearer the real one than the gap without.", "r²SCAN+rVV10 can choose the wrong magnetic order, or give one to a crystal that really has none."], "values": {"neel_temperature_K": 60, "mean_field_temperature_K": 84, "curie_weiss_temperature_K": 6.1, "model_keeps_the_order": true, "magnon_bandwidth_meV": 69, "fastest_magnon_speed_km_per_s": 25, "slowest_magnon_speed_km_per_s": 5.2, "mean_spins_with_what_they_induce_μB": {"Ag": 1.0, "Au": 1.0}, "chief_couplings": [{"pair": "Ag–Ag", "distance_Å": 4.09, "neighbours": 2, "spins": "parallel", "J_meV": 2.06}, {"pair": "Ag–Ag", "distance_Å": 4.94, "neighbours": 2, "spins": "opposed", "J_meV": -2.71}, {"pair": "Ag–Au", "distance_Å": 4.11, "neighbours": 2, "spins": "opposed", "J_meV": -0.61}, {"pair": "Ag–Au", "distance_Å": 5.63, "neighbours": 2, "spins": "opposed", "J_meV": -1.2}, {"pair": "Ag–Au", "distance_Å": 7.48, "neighbours": 2, "spins": "parallel", "J_meV": 4.81}, {"pair": "Au–Au", "distance_Å": 4.94, "neighbours": 2, "spins": "opposed", "J_meV": -3.79}]}, "structure": {"cell": {"a": 4.093, "b": 4.944, "c": 8.215, "alpha": 87.7, "beta": 86.74, "gamma": 87.42}, "sites": [["Ag", "1a", 0, 0, 0], ["Pd", "2i", 0.4899, 0.5046, 0.2475], ["Au", "1b", 0, 0, 0.5], ["F", "2i", 0.1062, 0.7548, 0.2968], ["F", "2i", 0.1252, 0.7338, 0.8032], ["F", "2i", 0.3895, 0.2615, 0.4411], ["F", "2i", 0.4124, 0.2512, 0.9407]], "relaxed_in": "r²SCAN+rVV10", "starting_structure": "a calculated one from the Alexandria database"}, "ground_state": {"method": "r²SCAN+rVV10", "program": "dft", "energy_above_hull_meV_per_atom": 106, "magnetic_order": "antiferromagnetic"}, "notes_on_the_results": {"notes": ["They are fitted to E = −Σ J e·e over pairs of unit vectors, so a positive J favours parallel spins. There are 12 couplings, out to 8.2 Å, which take in those of longer bonds. Of the couplings, 6 are too small to tell from none, and taken as none. The fit has no separate term for 9 bonds within that reach, the shortest at 5.96 Å, so their couplings are either missing or taken in by others. The fit misses the energies by 0.75 meV per spin, where those energies span 19 meV per spin. So large a misfit could hide weak couplings that matter, so the results are rough. Divalent silver is like divalent copper, for which KCuF₃ came out over four times too warm, and it has hardly been tested here.", "All of one atom's couplings add up to: Ag +22.8, Au +20.8 meV. In such a sum each counts as positive where it favours this order. In the model, parallel spins lie 10 meV per spin above this order, with the structure held.", "In the model this order is stable against every small turn, so no spiral, canting or other order lies lower."]}, "run_times": {"this_property": ["r²SCAN+rVV10 single point, 22 runs (spin-polarised): from 10 s (12 atoms, 108 k-points) to 38 s (24 atoms, 60 k-points) on 16 vCPUs (AMD EPYC), summing to 8.0 min.", "UppASD, classical Heisenberg Monte Carlo temperature scan with the model's ground state and spin waves (4 spins and 18 couplings per cell, supercells of some thousands of spins): 22 s on 16 vCPUs (AMD EPYC).", "Together these used 2.2 vCPU-hours."]}}